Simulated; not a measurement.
{"formula": "Ac2Te2S", "space_group": "Cmc2_1", "property": "orbital make-up of the electronic states", "method": {"name": "r²SCAN+rVV10, with Löwdin's projections of the states", "program": "our DFT code", "known_error": "In our tests on 61 crystals, our DFT code and VASP agreed within 0.05 eV on a centre and 1 point on a share nine times in ten, but another choice of orbitals often changes a share by 10 to 60% of itself, and typically moves a centre by 0.1 eV, or by 0.3 for an early metal's d and 0.7 for a metal's p."}, "notes": ["Our DFT code projects the states on free atoms' orbitals, made orthogonal by Löwdin's method, and our own script averages over energy, so counts and shares are approximate.", "A shell's centre is the mean energy of the middle 80% of its filled states, over all its element's atoms, and its marks are the means around their 10% and 90% points. Its count includes its share of the bonds, so a formally empty shell has one too.", "Energies are from the valence-band top, and states are counted down to −12 eV, or −17 for Ac 6d, Te 5s, Te 5p and S 3p. A shell may have gaps between its marks, so its centre is a mean and needn't be a level. Weight in a distant band can pull a mark far out, and the centre too.", "The shares of the highest filled and the lowest empty state are means over any states that are degenerate with them. Those within 0.3 eV can differ, since a flatter band nearby can outweigh that state.", "The rest of the states lies in shells that aren't named, such as most elements' outer s, or in no orbital, as between the atoms. Most metals' empty p shells aren't projected on, so their neighbours' counts and shares take in part of that weight.", "The d shell of Ac is wide enough to take in part of the neighbours' states, so its weight in the filled states can be too high.", "The f shell of Ac is empty in the free atom, so its count is mixed in from other states, and its weight in the filled states depends much on the projection.", "r²SCAN puts the empty f levels of Ac too low, so their share of the lowest empty states can be too high.", "These states are calculated without spin–orbit coupling, which would split Te 5p.", "The remaining notes are on the crystal's structure and ground state.", "The gap in r²SCAN+rVV10 is typically 20 to 30% too narrow, by our tests.", "With spin–orbit coupling a gap in r²SCAN+rVV10 is usually too narrow, so it needn't be nearer the real one than the gap without."], "values": {"filled_shells": {"Ac 6d": {"electrons_per_atom": 1.8, "centre_eV": null, "lower_mark_eV": null, "upper_mark_eV": -0.8}, "Ac 5f": {"electrons_per_atom": 0.4, "centre_eV": -2.33, "lower_mark_eV": -10.0, "upper_mark_eV": -0.4}, "Te 5s": {"electrons_per_atom": 1.6, "centre_eV": -9.76, "lower_mark_eV": -10.3, "upper_mark_eV": -9.6}, "Te 5p": {"electrons_per_atom": 4.5, "centre_eV": -1.39, "lower_mark_eV": -2.8, "upper_mark_eV": -0.3}, "S 3p": {"electrons_per_atom": 4.6, "centre_eV": -2.07, "lower_mark_eV": -3.4, "upper_mark_eV": -0.7}}, "shares_within_0.3_eV_of_the_valence_band_top_percent": {"Te 5p": 70, "S 3p": 13, "Ac 6d": 8, "Ac 5f": 6, "the rest": 3}, "shares_within_0.3_eV_of_the_conduction_band_bottom_percent": {"Ac 6d": 77, "Ac 5f": 8, "Te 5p": 7, "S 3p": 1, "the rest": 7}, "shares_of_the_highest_filled_state_percent": {"Te 5p": 71, "S 3p": 17, "Ac 5f": 5, "Ac 6d": 4, "the rest": 3}, "shares_of_the_lowest_empty_state_percent": {"Ac 6d": 78, "Ac 5f": 7, "Te 5p": 6, "the rest": 9}}, "structure": {"cell": {"a": 4.706, "b": 18.319, "c": 8.437}, "sites": [["Ac", "4a", 0, 0.0518, 0], ["Ac", "4a", 0, 0.3229, 0.0742], ["Te", "4a", 0, 0.3026, 0.4705], ["Te", "4a", 0, 0.4516, 0.8023], ["S", "4a", 0, 0.0955, 0.6592]], "relaxed_in": "r²SCAN+rVV10", "starting_structure": "a calculated one from the Alexandria database"}, "ground_state": {"method": "r²SCAN+rVV10", "program": "our DFT code", "energy_above_hull_meV_per_atom": 35, "magnetic_order": "none"}, "notes_on_the_results": {"notes": ["Part of Ac 6d lies far down, among the s bands, which pull its lower mark down to −10.4 eV, and can pull its centre too, which comes out at −2.96 eV, so neither is given as a value."]}, "run_times": {"this_property": ["Our DFT code, r²SCAN+rVV10 single point with density of states (10 atoms, 108 k-points, 1,008-point k-mesh for the density of states): 2.3 min on 16 vCPUs (Intel Xeon)."]}}